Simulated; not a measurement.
{"formula": "TlZnPdF6", "space_group": "Imma", "property": "relaxed structure and formation energy", "method": {"name": "r²SCAN", "program": "our DFT code", "known_error": "On oxides and halides in our tests, it missed measured formation enthalpies by 0.07 eV per atom and volumes by 1% on average. Its competing phases and elements may have used any of our builds. Put on one zero, their energies agreed within 0.13 meV per atom in nine of ten, but about one magnetic run in fifty ended in another state."}, "notes": ["A learned potential took the relaxation's first steps, and DFT finished it. No distortion of lower symmetry was looked for, except any that an order of spins or orbitals brings, so the crystal may be unstable against one.", "The values with spin–orbit coupling rest on a further run, with no atom moved and the spins started along c. All the others leave it out. In our tests on six compounds, our DFT code and VASP differed by 0.01 eV per atom on average in the coupling's effect on the formation energy.", "The hull is built from a list of measured and predicted phases of these elements, in the same method. Most of those were relaxed by a learned potential and then loosely by DFT, which in a few left the potential's cell as it was.", "In our tests the cohesive energies of 22 transition metals missed by 0.4 eV per atom on average, and a compound carries its elements' errors in proportion.", "Without spin–orbit coupling, which lowers free atoms of Tl, Pb, Bi and Po, the cohesive energy is too high.", "A label such as F1 counts that element's sites, in the structure's order.", "Our list of phases has no other structure of this formula, so none was compared.", "r²SCAN can choose the wrong magnetic order, or give one to a crystal that really has none."], "caution": "Some of these results are doubtful; see the notes after them.", "values": {"formation_energy_eV_per_atom": -1.961, "energy_above_hull_meV_per_atom": 52, "cohesive_energy_eV_per_atom": 3.4, "band_gap_eV": 0.95, "gap_is_direct": true, "least_direct_gap_eV": 0.95, "density_g_per_cm3": 5.65, "volume_Å3_per_atom": 16.0, "magnetic_order": "antiferromagnetic", "kind_of_order_is_decided_in_this_method": true, "net_moment_μB_per_formula_unit": 0.0, "formation_energy_with_spin_orbit_eV_per_atom": -1.94, "band_gap_with_spin_orbit_eV": 0.94, "dimensions_of_bonding": 3, "is_polar": false, "nearest_neighbours_Å": {"Zn–F": 1.94, "Pd–F": 1.96, "Tl–F": 2.76}, "neighbours": {"Tl": "6 F (1 at 2.76, 4 at 3.24 and 1 at 3.30 Å) [4 more F at 3.41 Å]", "Zn": "6 F (2 at 1.94 and 4 at 2.03 Å) [ZnF₆ octahedron, angles 84 to 96°]", "Pd": "6 F (4 at 1.96 and 2 at 2.15 Å) [PdF₆ octahedron, angles 85 to 95°]", "F1": "2 Zn at 1.94 Å (134° apart) and 1 Tl at 2.76 Å", "F2": "2 Pd at 2.15 Å (133° apart) and 1 Tl at 3.30 Å", "F3": "1 Pd at 1.96 Å, 1 Zn at 2.03 Å (Pd–F–Zn 135°) and 1 Tl at 3.24 Å"}, "shortest_distances_of_other_pairs_Å": {"Zn–Zn": 3.58, "Zn–Pd": 3.69, "Pd–Pd": 3.93, "Tl–Zn": 3.95}, "lowest_mixture_of_other_formulas": [{"formula": "ZnF2", "space_group": "P4_2/mnm", "share_of_atoms": 0.333, "formation_energy_eV_per_atom": -2.591, "structure_is_from": "the Materials Project"}, {"formula": "Tl2F5", "space_group": "P6_3mc", "share_of_atoms": 0.259, "formation_energy_eV_per_atom": -2.025, "structure_is_by_analogy": true}, {"formula": "PdF2", "space_group": "Pa-3", "share_of_atoms": 0.222, "formation_energy_eV_per_atom": -1.412, "structure_is_from": "the Materials Project"}, {"formula": "TlPdF3", "space_group": "Pm-3m", "share_of_atoms": 0.185, "formation_energy_eV_per_atom": -1.678, "structure_is_from": "the Materials Project"}], "energy_above_that_mixture_meV_per_atom": 52}, "structure": {"cell": {"a": 7.154, "b": 7.859, "c": 10.248}, "sites": [["Tl", "4e", 0, 0.25, 0.5939], ["Zn", "4c", 0.25, 0.25, 0.25], ["Pd", "4a", 0, 0, 0], ["F", "4e", 0, 0.25, 0.3245], ["F", "4e", 0, 0.25, 0.9157], ["F", "16j", 0.2022, 0.0587, 0.1207]], "relaxed_in": "r²SCAN", "before_relaxation": {"source": "a calculated one from the Alexandria database", "space_group": "Imma", "cell": {"a": 7.248, "b": 8.117, "c": 10.407}, "sites": [["Tl", "4e", 0, 0.25, 0.5915], ["Zn", "4c", 0.25, 0.25, 0.25], ["Pd", "4a", 0, 0, 0], ["F", "4e", 0, 0.25, 0.3269], ["F", "4e", 0, 0.25, 0.9332], ["F", "16j", 0.202, 0.0565, 0.1223]]}}, "notes_on_the_results": {"notes": ["Through its 6 F, Tl shares corners with 6 Zn and 6 Pd. Through its 6 F, Zn shares corners with 6 Tl, 2 Zn (Zn–F–Zn 134°) and 4 Pd. Through its 6 F, Pd shares corners with 6 Tl, 4 Zn and 2 Pd (Pd–F–Pd 133°).", "The formation energy is relative to hcp Tl, hcp Zn, fcc Pd (ferromagnetic in r²SCAN, unlike the real metal; the moments lower that metal by about 10 meV per Pd atom) and F₂ molecules.", "The PdF₂ in the mixture lies 2 meV per atom below its usual form, which is in space group P4_2/mnm (COD 2310524).", "The band gap is direct, at a point near k = (0.37, 0.5, 0.49). Here k is in the reciprocal axes of the conventional cell.", "Without a U, the gap in r²SCAN of a compound with moments on an open d shell can be several times too narrow."]}, "run_times": {"relaxation_and_ground_state": ["The learned potential PET-MAD, first guess at the structure, which DFT may not use (18 atoms): 20 s on 4 vCPUs (AMD EPYC).", "Our DFT code, r²SCAN single point, 4 runs (18 atoms): from 26 s (108 k-points, light settings) to 45 s (45 k-points, spin-polarised) on 4 vCPUs (Intel Xeon), summing to 2.5 min.", "Our DFT code, r²SCAN single point, 17 runs (spin-polarised): from 5 s (18 atoms, 128 k-points, light settings) to 59 s (36 atoms, 64 k-points, light settings) on 16 vCPUs, summing to 5.9 min.", "Our DFT code, r²SCAN relaxation, 11 runs (18 atoms, spin-polarised): from 7 s (5×5×5 k-mesh, 2 steps) to 62 s (144 k-points, 9 steps) on 16 vCPUs, summing to 5.5 min.", "Our DFT code, r²SCAN single point with band energies, 4 runs (18 atoms, spin-polarised): from 14 s (48 k-points, bands at 19 k-points) to 54 s (144 k-points, bands at 143 k-points) on 16 vCPUs (Intel Xeon), summing to 2.5 min.", "Our DFT code, r²SCAN+SOC single point with band energies (18 atoms, 48 k-points, bands at 19 k-points): 14 s on 16 vCPUs (AMD EPYC).", "Together these used 4.0 vCPU-hours."]}}